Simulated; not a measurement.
{"formula": "BaCu2SiS4", "space_group": "I222", "property": "electronic permittivity and Born charges", "method": {"name": "HSE06 perturbation theory, with the ions held, on the structure from r²SCAN", "program": "dft", "known_error": "In our tests of HSE06 on 19 crystals without moments, the electronic permittivity was typically 2% from the measured one, and at worst 35% too low."}, "notes": ["The indices and the reflectance, at normal incidence, hold well below the gap and above the vibrations, and the polarisability is by Clausius and Mossotti's relation. A single permittivity is a mean over directions, and the single index and the reflectance follow from the mean electronic permittivity. The principal indices are listed lowest first, and the birefringence is their spread.", "Tensors have x along a and y in the plane of a and b, and a Born tensor is that of the atom at its site's listed position, with a row for each direction of the field.", "The structure's stability wasn't tested in HSE06.", "The remaining notes are on the crystal's structure and ground state.", "r²SCAN puts Cu's and Ag's filled d levels too high, so such a compound's gap is typically 0.6 to 1.1 eV too narrow, and can close."], "caution": "Some of these results are doubtful; see the notes after them.", "structure": {"cell": {"a": 6.107, "b": 7.279, "c": 8.046}, "sites": [["Ba", "2a", 0, 0, 0], ["Cu", "4j", 0, 0.5, 0.1627], ["Si", "2c", 0, 0, 0.5], ["S", "8k", 0.2029, 0.1678, 0.6554]], "relaxed_in": "r²SCAN", "starting_structure": "a calculated one, made by putting other elements into a structure from the Materials Project or the Crystallography Open Database and relaxing it with the learned potential PET-OMat"}, "values": {"electronic_permittivity": 5.08, "refractive_index": 2.25, "principal_refractive_indices": [2.215, 2.234, 2.314], "birefringence": 0.099, "reflectance_below_the_gap": 0.149, "electronic_polarisability_Å3_per_formula_unit": 24.6, "electronic_permittivity_tensor": [[5.35, 0, 0], [0, 4.91, 0], [0, 0, 4.99]], "born_charges_e": [{"site": "Ba", "mean": 2.79, "tensor": [[2.17, 0, 0], [0, 3.03, 0], [0, 0, 3.18]]}, {"site": "Cu", "mean": 0.74, "tensor": [[0.73, 0.17, 0], [0.2, 0.85, 0], [0, 0, 0.63]]}, {"site": "Si", "mean": 2.73, "tensor": [[3.27, 0, 0], [0, 2.14, 0], [0, 0, 2.79]]}, {"site": "S", "mean": -1.75, "tensor": [[-1.73, -0.56, -0.13], [-0.4, -1.72, -0.31], [0.03, -0.34, -1.81]]}]}, "ground_state": {"method": "r²SCAN", "program": "dft", "energy_above_hull_meV_per_atom": 39, "magnetic_order": "none"}, "notes_on_the_results": {"notes": ["Where the gap without exact exchange is narrow or closed, as it is here, HSE06's electronic permittivity can be far off.", "The remaining notes are on the crystal's structure and ground state.", "In a separate calculation of its elastic constants at 0 K, a strain lowered the structure's energy, so it came out mechanically unstable. These values are for it undistorted."]}, "run_times": {"this_property": ["HSE06 single point (8 atoms, 45 k-points): 13 s on 16 vCPUs (AMD EPYC).", "HSE06 DFPT permittivity and Born charges with their ground state (8 atoms, 45 k-points, further k-points of its own for the field's response): 49 s on 16 vCPUs (Intel Xeon).", "Together these used 17 vCPU-minutes."]}}